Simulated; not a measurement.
{"formula": "Li4TaNb3O12", "space_group": "R3", "property": "point defect", "of": {"defect": "Nb vacancy", "site": ["Nb", "3a", 0, 0, 0.8577]}, "method": {"name": "r²SCAN supercell at one k-point, searched from several starting structures in PBEsol, relaxed in VASP, given its energies by single points in our DFT code, corrected for its size, and set against HSE06's band edges, with VASP's changes of energy in a larger supercell of 220 atoms", "program": "VASP 6.6.1 for the supercells' structures, with our DFT code for their energies, our DFT code for the band edges and the permittivity, and pydefect 0.10.1 for the correction", "known_error": "This sort of defect wasn't checked systematically, but donors' levels deeper than 0.1 eV were 0.4 eV from measured ones on average, and anion vacancies' 0.6 eV; formation energies were 0.5 eV off for Schottky and Frenkel pairs, nearly all in halides, and a like calculation of neutral oxygen vacancies was 0.8 eV off; those tests had no larger supercell. All those tests but the oxygen vacancies' had VASP's energies for the supercells, and not our DFT code's. The cells weren't relaxed again in our DFT code, which would usually change the energies only slightly."}, "notes": ["The remaining notes are on the crystal's structure and ground state.", "In a wide-gap oxide of Ti, V, Nb, Ta, Mo or W, the gap in r²SCAN is typically 0 to 15% below the measured edge of absorption, by our tests."], "caution": "Some of these results are doubtful; see the notes after them.", "structure": {"cell": {"a": 5.137, "c": 27.725}, "sites": [["Li", "3a", 0, 0, 0], ["Li", "3a", 0, 0, 0.248], ["Li", "3a", 0, 0, 0.4984], ["Li", "3a", 0, 0, 0.7486], ["Ta", "3a", 0, 0, 0.3573], ["Nb", "3a", 0, 0, 0.1076], ["Nb", "3a", 0, 0, 0.6077], ["Nb", "3a", 0, 0, 0.8577], ["O", "9b", 0.0099, 0.3783, 0.4732], ["O", "9b", 0.0105, 0.6318, 0.723], ["O", "9b", 0.0101, 0.6316, 0.2232], ["O", "9b", 0.0108, 0.3799, 0.9732]], "relaxed_in": "r²SCAN", "starting_structure": "an ordered model of a disordered alloy, made by putting other elements into a structure from the Materials Project or the Crystallography Open Database and relaxing it with the learned potential PET-OMat"}, "values": {"host_band_gap_eV": 5.03, "stable_charges": null, "transition_levels": [{"charges": "+3/+2", "above_valence_band_eV": 0.06, "below_conduction_band_eV": 4.98}, {"charges": "+2/0", "above_valence_band_eV": 1.52, "below_conduction_band_eV": 3.51}, {"charges": "0/-1", "above_valence_band_eV": null, "below_conduction_band_eV": null}, {"charges": "-1/-5", "above_valence_band_eV": null, "below_conduction_band_eV": null}], "formation_energy_with_fermi_level_at_valence_band_top_eV": {"+3": null, "+2": 3.26, "+1": 5.08, "0": 6.3, "-1": 8.67, "-2": null, "-3": null, "-4": null, "-5": null}, "formation_energy_with_fermi_level_in_mid_gap_eV": null, "growth_for_these_energies": {"favours_the_defect": "most", "chemical_potentials_from_elements_at_0_K_eV": {"Nb": -7.71}, "in_equilibrium_with": ["O₂ gas at 1000 K and 1 bar", "solid LiNbO₃ from the Materials Project", "solid Li₃NbO₄ from the Materials Project"]}, "opposite_growth": {"chemical_potentials_from_elements_at_0_K_eV": {"Nb": -1.31}, "in_equilibrium_with": ["solid LiNbO₃ from the Materials Project", "solid LiNb₃O₈ from the Materials Project", "solid LiNbO₂ from the Materials Project"], "adds_to_formation_energy_eV": 6.4}, "unpaired_electrons": {"+3": null, "+2": 1, "0": null, "-1": 2, "-5": null}}, "ground_state": {"method": "r²SCAN", "program": "our DFT code", "energy_above_hull_meV_per_atom": 1, "magnetic_order": "none"}, "notes_on_the_results": {"notes": ["Charges from +3 to −5 were calculated, in a supercell of 80 atoms whose images lie 10.3 Å apart. There, at one mean-value k-point, away from Γ, VASP relaxed 216 defect structures with PBEsol, and then, with r²SCAN, the best at each charge that the defect held. A relaxation stops, often at its first step in the second functional, once it is predicted to gain under 4 meV more in the first or 8 meV in the second, and that gain is counted. One that runs out of steps may have up to 50 meV left. The size correction (after Kumagai and Oba) uses a static permittivity of 26 to 41 by axis. Each of three sites of Nb had its own search through the charges. The numbers here are for the site Nb3, on which the defect costs least in r²SCAN, to within 0.1 eV, in mid-gap.", "Aligned by the mean electrostatic potential, HSE06's valence-band top lies 0.72 eV below r²SCAN's, and its conduction-band bottom 0.37 eV above r²SCAN's, whose gap is 3.94 eV with the supercell's settings. These values leave out spin–orbit coupling, which narrows the ground state's gap by 0.05 eV. Unless it is said below, a deep level stays put while those edges move, so its depth changes by that edge's shift.", "The formation energies and levels are from single points in our DFT code with r²SCAN, at the same k-point, on the structures that VASP relaxed: the perfect cell's and the defect's at charges of +3, +2, +1, 0, −1, −2, −3, −4 and −5, and also as the trapped hole distorts it. The elements' energies are our DFT code's too, as the chemical potentials are. The structures, the spins, the orbitals that decide which states count, the changes in the larger supercell and the relaxation that follows a capture are VASP's. So are r²SCAN's own gap and band edges above, and the energy by which the perfect crystal traps a carrier, which therefore compares only roughly with the energies here. Any other structure's energy is VASP's, plus the two codes' difference at the nearest of those charges.", "With r²SCAN, VASP also relaxed the states that are stable or nearly so in a larger supercell, of 220 atoms whose images lie 13.6 Å apart, and corrected them likewise. That changed their energies by +0.20 eV at +3, +0.14 eV at +2, +0.01 eV at +1, 0.00 eV at 0, −0.02 eV at −1, +0.01 eV at −2, +0.09 eV at −3, +0.11 eV at −4 and +0.16 eV at −5. The results include those changes, while the structures, the relaxation that follows a capture and any other state's energy are the first cell's. Counting from the valence-band top, the first cell alone gave (+3/+2) at 0.12 eV; (+2/0) at 1.59 eV; (0/−5) at 2.36 eV. A still larger cell might move the formation energy by up to as much again, either way.", "The level (+2/0) takes more than one electron at once (negative U), and there the charge +1 lies 0.31 eV higher.", "At a charge of −5, its 6 nearest O (at first 1.89 to 2.12 Å away) move about 0.2 Å outwards. At a charge of −1, with two unpaired electrons and 87% of the atoms' spin on two O, one O atom nearby moves 1.6 Å, into the empty site, and then has 1 O at 1.25 Å. At a charge of 0, with one unpaired electron and 95% of the atoms' spin on three O, one O atom nearby moves 1.8 Å, into the empty site, and then has 2 O at 1.33 to 1.37 Å. At a charge of +2, with one unpaired electron and 92% of the atoms' spin on four O, one O atom nearby moves 2.1 Å, into the empty site, and then has 2 O at 1.30 to 1.55 Å, while one other O atom moves 1.3 Å, and 4 atoms have between them formed 3 O–O bonds of 1.30 to 1.55 Å. At a charge of +3, with two unpaired electrons and 89% of the atoms' spin on three O, one O atom nearby moves 1.6 Å, and then has 1 O at 1.39 Å, while 2 other O atoms move 1.1 to 1.6 Å, and 6 atoms have between them formed 3 O–O bonds of 1.29 to 1.43 Å.", "At a charge of −3 it or the atoms near it can rearrange, but the best such structure that was found misses being stable by 0.67 eV where it comes nearest: one O atom nearby moves 2.1 Å, and then has 1 O at 1.46 Å.", "These energies put the crystal 1 meV per atom above its competing phases of other formulas, which is within the functional's error, so it is taken as level with them, which narrows the chemical potentials' range or fixes them.", "At a charge of −3 or above, the vacancy's holes can bond the anions around it in many ways. So further starting structures brought those anions together, or moved one towards the empty site. The most promising new structures, if any, were also relaxed in r²SCAN, and count where it finds them clearly lower. A still lower one isn't ruled out. That near the valence-band top, and at so high a charge, (+3/+2) may not lie in the gap at all, given the error of the correction for the cell's size. At a charge of −5 the correction for the cell's size is 2.1 eV. It takes the charge as a point, and hasn't been tested here at so high a charge, so what rests on that state is less sure than usual.", "The levels on the other sites are only for information, and are from r²SCAN's energies in the first supercell, counted from HSE06's valence-band top. On Nb1 it costs 0.25 eV more in mid-gap, and has (+3/+2) at 0.78 eV; (+2/0) at 1.55 eV; (0/−5) at 2.38 eV. On Nb2 it costs 0.56 eV more in mid-gap, and has (+3/+2) at 0.32 eV; (+2/0) at 1.51 eV; (0/−5) at 2.45 eV.", "With the Fermi level at the valence-band top, Ta on Nb's site and a distant vacancy of Ta together cost 3.4 eV less by VASP, so there this vacancy may turn into such a pair. With the Fermi level at the conduction-band bottom, Li on Nb's site and a distant vacancy of Li together cost 1.4 eV less by VASP, so there this vacancy may turn into such a pair.", "O₂ is taken as no richer than at 1000 K and 1 bar, and all else is at 0 K. With the Fermi level near enough to the conduction-band bottom its energy is below zero, so it would form until it had pushed the Fermi level back.", "The size correction reaches 2.1 eV in the first supercell, so the energy at a charge of −4 and −5 is less sure. The level (+3/+2) lies inside r²SCAN's own valence band, and would leave the gap if it moved with that edge to HSE06's. By this method, the last hole at a charge of +3 is bound hardly more deeply, if at all, than one that traps itself in the perfect crystal, which gains 0.73 eV with its self-interaction avoided. So it may belong or pass to the host, and that charge may not be stable. Each charge's spin was chosen at a k-point that splits degenerate levels, and in PBEsol unless another came close there, so a higher one may be the true one. Only the nearest neighbours are listed, so longer bonds may be left out. An element's sites are numbered in the order in which the structure lists them. In such a compound of Nb and Ta, HSE06's gap may be too wide as well as too narrow, and the levels' depths err with it. The edges' error also passes into the formation energies of charged states, and of those with a shallow or localised carrier.", "Separate calculations, on this crystal or similar ones, suggest that, at a charge of +3, 0, −2, −3, −4 or −5, the vacancy may have a lower structure than this search found. So the values that this is estimated to change most aren't given, and others may be off by some tenths of an eV. The other values and notes are for the structures that were found, which may persist behind a barrier that wasn't calculated."]}, "run_times": {"this_property": ["Our DFT code, r²SCAN single point, 12 runs: from 5 s (20 atoms, 49 k-points) to 74 s (79 atoms, 1 k-point, spin-polarised, charged cell) on 4 vCPUs, summing to 10 min.", "Our DFT code, HSE06 single point with band energies (20 atoms, 32 k-points, bands at 6 k-points): 65 s on 16 vCPUs (AMD EPYC).", "Our DFT code, r²SCAN single point with band energies, 2 runs (20 atoms, 108 k-points): 17 s (bands at 4 k-points) and 39 s (bands at 14 k-points) on 4 vCPUs.", "Our DFT code, r²SCAN DFPT Γ-point phonons, permittivity and Born charges with their ground state (20 atoms, 49 k-points, further k-points of its own for the field's response): 37 s on 16 vCPUs (AMD EPYC).", "pydefect, finite-size charge corrections, 275 runs: 2 to 6 s each on 4 vCPUs, summing to 11 min.", "Its runs, timed or not, include those on the perfect crystal, and any on an element, but not those behind its hull of competing phases."]}}